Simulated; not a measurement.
{"formula": "ZrCu2Zn", "space_group": "Fm-3m", "property": "dilute substitutional solute", "of": {"solute": "Mn"}, "method": {"name": "r²SCAN supercell, relaxed in a fixed cell and corrected for its strain", "program": "dft", "known_error": "In pure non-magnetic metals, plain r²SCAN missed 22 measured heats of solution by 0.13 eV on average and up to 0.5, 32 changes of volume by 0.6 Å³ and up to 3.8, with transition metals' the worst, and 18 bindings with a vacancy by 0.07 eV and up to 0.2, and all three heats at saturation were 0.3 to 0.7 eV too high; no compound was checked."}, "notes": ["One atom of Mn took the place of one of Zn or Cu or Zr in a supercell of 64 atoms that repeats every 10.7 Å, and the atoms were relaxed in the fixed cell. Each of three unlike sites was calculated."], "values": {"replaces": "Zn", "heat_of_solution_from_its_element_eV": 0.24, "chemical_potential_of_the_replaced_atom_for_that_heat_from_its_element_eV": -0.35, "heat_of_solution_at_saturation_eV": 0.36, "change_of_volume_Å3_per_solute_atom": 3.0, "solute_moment_μB": 4.0}, "structure": {"cell": {"a": 6.16}, "sites": [["Zr", "4a", 0, 0, 0], ["Cu", "8c", 0.25, 0.25, 0.25], ["Zn", "4b", 0.5, 0.5, 0.5]], "relaxed_in": "r²SCAN", "starting_structure": "a measured one from the Crystallography Open Database"}, "ground_state": {"method": "r²SCAN", "program": "dft", "energy_above_hull_meV_per_atom": 0, "magnetic_order": "none"}, "notes_on_the_results": {"notes": ["Its heat of solution on Zn is 0.24 eV, counted from antiferromagnetic δ-Mn (space group Im-3m, lower in r²SCAN than its usual form). That is for the growth of the host that favours the solute most, with a chemical potential, counted from the element at 0 K, of −0.35 eV for Zn, in equilibrium with solid Zr₁₄Cu₅₁ from the Materials Project and solid Zr₃Cu₂Zn₄ from our own calculations. The heat would be 0.54 eV on Cu and 0.73 eV on Zr, in the growth that favours each. So those differences needn't be site preferences. The Mn prefers the site of Zn to that of Cu by 0.31 eV where the host is grown poorest in Zn or Cu, and the site of Zn to that of Cu by 0.26 eV where it is poorest in Zr. At saturation the heat on Zn is 0.36 eV, with chemical potentials, counted from the elements at 0 K, of −0.12 eV for Mn and −0.35 eV for Zn, in equilibrium with solid Zr₁₄Cu₅₁ from the Materials Project, solid Mn₂Cu from our own calculations and solid Zr₃Cu₂Zn₄ from our own calculations. That heat depends on how stable solid Mn₂Cu and solid Zr₃Cu₂Zn₄ really are, for which only a predicted structure was used. The higher the heat at saturation, the less dissolves.", "With the Mn on Zn, relaxing moves the nearest atoms: 8 Cu by 0.01 Å outwards; 6 Zr by 0.01 Å outwards. The Mn stays on the site, and as nearest neighbours has 8 Cu at 2.67 Å and 6 Zr at 3.09 Å. By the cell's stress and the host's bulk modulus, each atom of Mn would swell the crystal by 3.0 Å³, or 21% of a mean atom's volume. The Mn has a moment of 4.05 μB. A real solute's may fluctuate or be screened, which this calculation can't show, and its size and heat depend on it. The cell has a net moment of 4.48 μB, along the solute's.", "On Cu the Mn would change the volume by +3.7 Å³, has a moment of 3.82 μB, and has 4 Zn at 2.69 Å, 4 Zr at 2.75 Å and 6 Cu at 3.02 Å. On Zr it would change the volume by −6.1 Å³, has a moment of 3.66 μB, and has 8 Cu at 2.49 Å and 6 Zn at 3.13 Å.", "No site between the atoms was calculated. Each cell was relaxed again after the Mn had been pushed 0.3 Å off its place, so that no symmetry could hold it. That gained no more than 0.02 eV. A lower form may still have been missed. Zero-point motion and the entropy of vibrations are left out."]}, "run_times": {"this_property": ["Choice of a supercell: 3 s on 16 vCPUs (AMD EPYC).", "r²SCAN single point, 3 runs (4 atoms, 3,456 k-points): 8 to 9 s each on 4 vCPUs (AMD EPYC), summing to 25 s.", "r²SCAN single point, 6 runs (64 atoms, spin-polarised): from 27 s (3×3×3 k-mesh) to 3.1 min (6×6×6 k-mesh) on 16 vCPUs (AMD EPYC), summing to 8.6 min.", "r²SCAN relaxation in a fixed cell, 12 runs (64 atoms, 3×3×3 k-mesh): from 16 s (4 steps) to 6.0 min (spin-polarised, 5 steps) on 16 vCPUs (AMD EPYC), summing to 20 min.", "Together these used 7.7 vCPU-hours.", "Its runs, timed or not, include those on the perfect crystal, but not any shared ones behind its elements' energies and its competing phases."]}}